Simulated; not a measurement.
{"fragment": "Ir(cyclo[C(CH2CH2)CHCHCHCH])", "formula": "IrC7H8", "face": "Ir(100)", "about": "Part of a network of reactions for the thermal atomic layer deposition of Ir on itself. The slab was cut from the crystal at rev-vdW-DF2's lattice (a = 3.859 Å), and is 7.7 Å thick, with its lowest 60% of atoms held. In rev-vdW-DF2 its surface energy is 22% above that of the lowest face that was tried, (111). In rev-vdW-DF2's tests of this slab with Cl, CO and an adatom, a finer k-mesh than the energies' moved an energy of adsorption by up to 0.009 eV (0.5%), a wider cell (where the site was the same) by 0.02 eV (0.9%), and more held layers by 0.06 eV (3.3%), where the percentages are of those energies' mean size. This face is as it was cut. A real clean Ir(100) takes on a denser, nearly hexagonal top layer, which many adsorbates undo, and which wasn't calculated.", "method": "Plane-wave PAW DFT. rev-vdW-DF2 made the structures and vibrations, from starts that learned potentials proposed, and r²SCAN+rVV10, optB88-vdW and RPBE are single points on those structures. optB88-vdW is close kin to rev-vdW-DF2, so their agreement shows little, and RPBE has no dispersion, so it binds large fragments too weakly. A star marks what is adsorbed. Each fragment is alone in its cell on a clean face, where a film that grows is crowded and rough. Energies are electronic, with no zero-point energy unless they say so. The slab is Ir80, with its lowest 48 atoms held, in a cell of 1.19 nm² by 25 Å, with a dipole correction. Its k-mesh is 2×2 shifted for structures and 3×3 shifted for energies, which are extrapolated from a Gaussian smearing of 0.2 eV. Each energy had a search for lower electronic states. rev-vdW-DF2's also tested for a magnet, and the other methods have spin only where it found one. Free molecules and solids were relaxed in rev-vdW-DF2 too, in cells and meshes of their own, and each method has one cutoff for them and the slab. Atoms count as bonded within 1.22 times the sum of their covalent radii plus 0.1 Å, and hollows of different stacking aren't told apart. Wavenumbers are with the slab held still, so by the reduced mass the stretch of a bond to one of its atoms is too low, by up to about half where that atom is much the lighter.", "search": "The learned potential PET-MAD relaxed 112 starts, which were made by docking it at random sites. It then tried 96 changes to the lowest. Another learned potential relaxed 144 more starts. DFT relaxed 5 of the proposed structures. Its state came from none of those searches' starts, but from a second search or a saddle's descent.", "known_errors": ["Against 9 binding energies of H, O and small molecules on Ru, Rh and Ir, derived from measurements, the mean absolute error was 0.33 eV (29% of the mean size) in rev-vdW-DF2, 0.49 (43%) in r²SCAN+rVV10, 0.33 (29%) in optB88-vdW and 0.29 (25%) in RPBE. In rev-vdW-DF2, all of them were too strong. RPBE's error is mostly that of NH₃ and two alkanes, which it binds too weakly or not at all. In rev-vdW-DF2, 7 differences between them of over 0.2 eV (0.61 on average) were 25% off, and 100% had the right sign. So rev-vdW-DF2 missed our pass mark (0.2 eV and 25%, with differences under 50% off and 85% right in sign). Trends between faces are barely tested. No measured case had a halogen, a precursor or a large ligand, or was on Mo or a compound.", "In all 26 whole reactions that were checked against tabulated enthalpies (of metal halides, carbonyls and RuO₄), all four methods put the way from the gaseous precursor to the film too far uphill, by a mean 1.6 to 1.9 eV a molecule (47% to 57% of the mean size). Their spread doesn't show this error, and how it's shared among the steps is unknown.", "A random 75 early fragments were searched again, about three times as hard and from another seed. In rev-vdW-DF2 that found a state over 0.1 eV lower (3% of a mean formation energy) in 6 of them, by at most 0.8 eV. The larger ones among them had had about 50 to 65 starts on PET-MAD, where later ones have 112."], "first_starts_that_became_something_else_on_PET-MAD": {"Ir(cyclo[C(CH2CH2)CHCCHCH])* + H*": 4, "Ir(CH2CH2CCHCHCHCH)*": 3, "Ir(cyclo[C(CH2CH2)CCHCHCH])* + H*": 1}, "formation_energy_eV": {"reaction": "Ir(solid) + 7 CH4(g) → Ir(cyclo[C(CH2CH2)CHCHCHCH])* + 10 H2(g)", "rev-vdW-DF2": 4.9, "r²SCAN+rVV10": 5.44, "optB88-vdW": 4.95, "RPBE": 7.42, "range": "2.52 eV, 44% of their mean size (0.54 eV without RPBE)", "signs": "agree"}, "in_rev-vdW-DF2": {"bonded": "Ir to 4 Ir; C to 1 Ir (×5)", "bonds_to_the_slab_Å": {"Ir1–Ir(s)": [2.43, 2.44, 2.72, 2.74], "C8–Ir(s)": [2.26], "C9–Ir(s)": [2.15], "C11–Ir(s)": [2.17], "C13–Ir(s)": [2.15], "C15–Ir(s)": [2.29]}, "own_bonds_Å": {"Ir1–C2": 2.05, "C2–C5": 1.54, "C5–C8": 1.52, "C8–C9": 1.5, "C9–C11": 1.51, "C11–C13": 1.5, "C8–C15": 1.45, "C13–C15": 1.47}, "bader_charge_e": -0.21, "bader_charges_e": {"Ir1": 0.07, "C2": -0.17, "C5": 0.07, "C8": -0.07, "C9": -0.1, "C11": -0.1, "C13": -0.1, "C15": -0.1}, "work_function_eV": {"clean": 5.81, "with_it": 4.59}, "d_band_centre_of_the_bonded_atoms_when_clean_eV": -2.02, "largest_move_of_a_slab_atom_Å": 0.15, "wavenumbers_cm-1": "77 92 131 139 148 155 196 269 308 386 425 431 501 556 595 615 683 740 809 816 828 843 891 897 922 940 956 1014 1053 1087 1103 1177 1211 1225 1242 1260 1319 1347 1366 1397 2836 2881 2924 2972 2998 3014 3033 3090", "poses_and_their_eV_above_it_on_the_structures_mesh": [["Ir to 4 Ir; C to 1 Ir (×5)", 0.0], ["Ir to 4 Ir; C to 1 Ir", 0.42], ["Ir to 4 Ir; C to 1 Ir", 0.44], ["Ir to 4 Ir; C to 1 Ir (×4)", 0.52], ["Ir to 4 Ir; C to 2 Ir; H to 1 Ir", 0.65]], "structure_Å": "Ir1 0.00 0.00 1.69; C2 0.05 -1.28 3.29; H3 -1.01 -1.51 3.52; H4 0.44 -0.69 4.15; C5 0.90 -2.56 3.18; H6 1.95 -2.29 3.01; H7 0.86 -3.04 4.18; C8 0.53 -3.68 2.22; C9 -0.86 -4.22 2.06; H10 -1.65 -3.78 2.68; C11 -0.77 -5.72 2.01; H12 -1.44 -6.28 2.68; C13 0.68 -6.08 2.04; H14 1.01 -6.94 2.63; C15 1.43 -4.81 2.13; H16 2.45 -4.78 2.52; Ir(s) -1.48 -1.00 0.05; Ir(s) -1.37 1.72 0.06; Ir(s) 1.48 -1.00 0.03; Ir(s) 1.36 1.71 0.06; Ir(s) 1.39 -3.69 0.14; Ir(s) -1.37 -3.74 0.03; Ir(s) -1.36 -6.44 0.05; Ir(s) 1.36 -6.48 0.04"}, "notes_on_the_results": {"doubts": ["It has a ring that lies on the slab, and holds its Ir by only one carbon, so it's well on the way to splitting."]}, "run_times": ["a search for a fragment's poses with the learned potential PET-MAD (96 atoms): 711 s on 16 vCPUs (AMD EPYC).", "relaxations with a learned potential, and not DFT (96 atoms): 24 s on one shared H100.", "rev-vdW-DF2 relaxation of a slab, 6 runs (80 to 96 atoms): 58 to 1,089 s each on 16 vCPUs (AMD EPYC, Intel Xeon).", "rev-vdW-DF2 single point on a slab, with a search for lower electronic states, 3 runs (80 to 96 atoms): 29 to 641 s each on 16 vCPUs (AMD EPYC).", "r²SCAN+rVV10 single point on a slab, with a search for lower electronic states, 2 runs (80 to 96 atoms): 193 to 356 s each on 16 vCPUs (AMD EPYC, Intel Xeon).", "optB88-vdW single point on a slab, with a search for lower electronic states, 2 runs (80 to 96 atoms): 49 to 165 s each on 16 vCPUs (AMD EPYC, Intel Xeon).", "RPBE single point on a slab, with a search for lower electronic states, 2 runs (80 to 96 atoms): 56 to 118 s each on 16 vCPUs (AMD EPYC, Intel Xeon).", "rev-vdW-DF2 force constants of an adsorbate by finite differences in the DFT code, 3 runs (96 atoms): 1,102 to 1,289 s each on 16 vCPUs (Intel Xeon)."]}